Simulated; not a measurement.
{"material": "amorphous Zn₄₀Sn₂₃Al₂₁In₁₆ oxide", "nominal_atomic_percent": {"Al": 8.7, "In": 6.63, "O": 58.59, "Sn": 9.52, "Zn": 16.56}, "how_its_cells_were_made": "The learned potential PET-MAD-S 1.6 cooled 6 melts of about 102 atoms (starting temperature 3200 to 4000 K) at 71 to 88 K/ps, with its pressure corrected to DFT's, to 45% of their starting temperature, and then to 300 K in a few ps. VASP, in r²SCAN+rVV10 without spin, then relaxed each glass's atoms and volume at 0 K. Springs kept the hot anions from pairing. So fast a quench leaves more disorder than a real glass has, and the composition may really crystallise or unmix.", "cell": "Number 4 of 6. One cell's values scatter about the glass's.", "atoms_in_the_cell": {"Al": 9, "In": 7, "O": 59, "Sn": 9, "Zn": 17}, "structure": {"method": "A learned potential's quench, last relaxed in r²SCAN+rVV10 by our DFT code.", "cubic_cell_side_angstrom": 10.682, "positions_angstrom": {"Al": [[9.1, 10.0, 8.92], [7.33, 4.09, 3.35], [6.86, 1.06, 10.58], [1.97, 6.65, 4.21], [3.67, 2.89, 7.92], [9.96, 2.82, 6.22], [10.68, 9.06, 2.99], [5.15, 10.61, 1.56], [7.35, 6.29, 5.14]], "In": [[2.18, 2.21, 5.36], [1.21, 3.03, 10.45], [1.53, 0.57, 8.11], [3.25, 5.66, 10.15], [2.31, 9.44, 5.24], [5.91, 6.66, 1.93], [2.67, 8.03, 1.68]], "O": [[7.78, 4.94, 9.23], [9.49, 9.81, 7.06], [0.55, 1.53, 6.44], [7.78, 8.75, 8.45], [2.99, 0.47, 4.34], [8.76, 3.29, 2.23], [3.15, 7.97, 3.85], [4.09, 9.02, 6.12], [3.37, 1.26, 7.04], [1.43, 4.81, 9.37], [1.63, 7.14, 0.12], [5.58, 10.07, 3.32], [9.88, 9.06, 10.23], [7.43, 5.29, 6.67], [1.44, 9.25, 7.2], [1.35, 6.8, 5.84], [4.26, 1.34, 2.18], [2.8, 6.93, 8.38], [2.9, 5.2, 4.08], [3.95, 2.9, 4.3], [7.87, 0.55, 9.32], [2.99, 3.73, 0.86], [6.67, 2.57, 4.08], [0.25, 9.32, 4.76], [6.98, 0.12, 1.42], [9.42, 5.88, 0.8], [8.82, 7.44, 5.75], [4.23, 9.24, 1.02], [0.76, 1.5, 1.19], [10.49, 4.37, 6.75], [9.62, 10.68, 2.75], [9.19, 8.24, 2.48], [4.99, 9.31, 8.59], [8.46, 5.35, 4.01], [2.01, 9.98, 9.78], [5.1, 0.8, 10.5], [6.22, 7.68, 6.11], [1.39, 9.7, 2.07], [5.93, 0.66, 5.86], [10.44, 6.87, 8.21], [0.74, 7.14, 3.05], [6.75, 2.78, 0.06], [5.47, 6.65, 9.09], [6.71, 7.7, 3.58], [9.51, 2.1, 4.66], [8.53, 2.41, 7.13], [6.81, 4.83, 1.76], [4.49, 4.02, 9.2], [2.54, 2.16, 9.16], [8.03, 10.03, 4.8], [5.99, 5.23, 4.31], [4.0, 6.38, 1.32], [7.0, 8.06, 0.8], [9.79, 3.28, 10.24], [10.41, 0.65, 9.13], [2.77, 3.86, 6.65], [5.36, 3.3, 6.93], [1.31, 2.62, 3.44], [4.63, 5.8, 6.79]], "Sn": [[8.2, 4.19, 0.4], [4.41, 4.53, 5.34], [5.1, 1.24, 4.11], [10.14, 1.97, 2.76], [4.47, 7.62, 7.54], [7.65, 9.51, 2.88], [6.08, 4.92, 8.13], [7.67, 8.98, 6.47], [10.6, 8.02, 6.54]], "Zn": [[2.81, 3.83, 2.72], [6.41, 8.29, 9.7], [6.96, 2.32, 6.1], [1.52, 8.21, 9.12], [9.09, 5.37, 7.67], [5.07, 8.43, 4.45], [0.43, 10.43, 0.27], [4.63, 2.77, 0.21], [3.85, 10.09, 9.96], [4.77, 10.63, 7.16], [9.76, 0.24, 5.33], [2.31, 0.83, 2.43], [1.46, 5.3, 7.36], [0.14, 6.05, 10.13], [9.66, 6.25, 2.85], [8.89, 7.78, 0.49], [9.08, 2.1, 8.92]]}}, "density": {"method": "The volume that VASP's r²SCAN+rVV10 gave after the learned potential's quench.", "known_error": "It was 4% from the measured density (root mean square) in 45 oxide glasses and dense films.", "g_per_cm3": 5.68}, "thermal_conductivity": {"method": "Calculated by the harmonic theory of Allen and Feldman, in r²SCAN+rVV10 without spin, by our plane-wave PAW DFT code. That relaxed the cell's atoms again at its volume, to 0.003 eV/Å, and found its force constants by perturbation theory, at 500 eV and Γ. They were interpolated to 4×4×4 wavevectors, with the long-ranged forces of the Born charges. A mode's diffusivity sums its couplings to the others by the heat flux, and we gave that sum's delta function a Gaussian's standard deviation of 1.1 meV, which is four spacings of the lower half of the modes. The modes have Bose–Einstein statistics, and the structure is frozen at every temperature. Anharmonicity, the long free paths of sound waves, any electrons' heat and a film's interfaces are left out.", "known_error": "It usually reads low, and it failed its check on films. For about 55 bulk oxide glasses at room temperature, it gave a median 0.8 of the measured value, and 0.65 to 1.1 for eight in ten. About a quarter of those were measured as diffusivities, which we multiplied by our own heat capacities. For 19 oxide and nitride films the median was 0.8 too, but that range was 0.5 to 1.6, and it predicted the changes between one laboratory's films no better than assuming none. In–Zn and In–Ga–Zn oxides read 0.45 to 0.75, and no oxide of Hf or Zr could be checked. Other temperatures are nearly unchecked, and the cold values can be much lower still, as Si₃N₄'s was at 100 K.", "at_300_k_w_per_m_k": 0.786, "along_x_y_and_z_at_300_k_w_per_m_k": [0.776, 0.771, 0.813], "by_temperature_w_per_m_k": {"100 K": 0.418, "150 K": 0.563, "200 K": 0.665, "250 K": 0.736, "300 K": 0.786, "400 K": 0.848, "500 K": 0.881, "600 K": 0.901}}, "dielectric_response": {"method": "Perturbation theory in r²SCAN+rVV10 by our DFT code, on a shifted 2×2×2 mesh, with the ions' part from the harmonic modes at Γ. One soft mode can dominate that part in a cell.", "known_error": "These weren't themselves checked against measurements. In 356 oxide cells both constants were a median 2% above those of a method in VASP, whose static constant erred by about 25% against measured oxides. That one was 1.6 to 1.8 times too high for five of nine films with much La or Zr, and only 0.4 to 0.6 of the four highest measured constants, those of Nb₂O₅, SrTa₂O₆, LaLuO₃ and a bismuth borate.", "electronic_dielectric_constant": 3.93, "static_dielectric_constant": 12.5, "mean_born_charges_e": {"Al": 2.81, "In": 3.19, "O": -2.03, "Sn": 3.96, "Zn": 2.15}}, "run_times": ["r²SCAN+rVV10 relaxation, perturbation theory with a field and Allen–Feldman sums in our DFT code (101 atoms): 637 s on 16 vCPUs (AMD EPYC)."]}